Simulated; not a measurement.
{"formula": "Cu3RuF8", "space_group": "P2_1", "property": "Mössbauer parameters", "of": {"nucleus": "99Ru"}, "method": {"name": "r²SCAN", "program": "dft", "known_error": "In our tests its isomer shifts missed 11 measured ones by 0.06 mm/s on average, of a range of 1.9."}, "notes": ["The parameters are for atoms at rest. Velocities are for the γ ray of 89.4 keV. They are calculated without the U, on the structure and in the magnetic order that r²SCAN+U gave. The coupling is eQVzz, for the excited level's tabulated quadrupole moment Q of +231 mb (Stone, IAEA, INDC(NDS)-0833, 2021).", "The hyperfine field rests on the calculated magnetic order, leaves out its orbital and dipolar parts, which can be as large, and isn't given as a value. In our tests on two oxides, with parallel spins, it was 0.9 and 2.9 times the measured one.", "The isomer shift is against Ru metal, from the density at the nucleus by a straight line that is fitted to the measured shifts of 11 sites. Four of those are complex ions, which we calculated in salts of our own choice. We haven't compared this nucleus's calculated couplings with measured ones.", "The gradients are those of the magnetic state, whose order, uneven filling of the orbitals or slight distortion can give a site a gradient or an asymmetry that the structure's symmetry forbids.", "The gradient at Ru depends on how its open d shell is filled, which spin–orbit coupling, left out here, can change. In our tests on four salts of Fe with nearly degenerate d orbitals, the splittings were mostly 1.6 to 3 times too large.", "The remaining notes are on the crystal's structure and ground state.", "r²SCAN+U can choose the wrong magnetic order, or give one to a crystal that really has none.", "With a U, an order of the d orbitals can distort a crystal far more than it really does."], "caution": "The crystal's structure or ground state is in some doubt; see the notes after the results.", "structure": {"cell": {"a": 4.524, "b": 10.306, "c": 6.386, "beta": 90.75}, "sites": [["Cu", "2a", 0.2173, 0, 0.2538], ["Cu", "2a", 0.2517, 0.7344, 0.0299], ["Cu", "2a", 0.2774, 0.4617, 0.2157], ["Ru", "2a", 0.2544, 0.7351, 0.532], ["F", "2a", 0.0043, 0.5786, 0.5174], ["F", "2a", 0.0186, 0.8283, 0.3117], ["F", "2a", 0.0358, 0.8039, 0.7804], ["F", "2a", 0.0504, 0.5726, 0.014], ["F", "2a", 0.4447, 0.8998, 0.048], ["F", "2a", 0.461, 0.664, 0.2835], ["F", "2a", 0.4916, 0.1515, 0.245], ["F", "2a", 0.4926, 0.8944, 0.5427]], "relaxed_in": "r²SCAN+U (U = 3 eV on Cu)", "starting_structure": "a calculated one from the Alexandria database"}, "values": {"sites": {"Ru": {"isomer_shift_mm_per_s": -0.73, "quadrupole_coupling_mm_per_s": -1.07, "Vzz_1e21_V_per_m2": -13.8, "asymmetry": 0.56, "Vzz_axis": "along c", "contact_hyperfine_field_T": null}}}, "ground_state": {"method": "r²SCAN+U", "program": "dft", "energy_above_hull_meV_per_atom": 92, "magnetic_order": "ferromagnetic", "kind_of_order_is_decided_in_this_method": false}, "notes_on_the_results": {"notes": ["At Ru the calculation gives a contact hyperfine field of −22.3 T, counted as positive along the crystal's net spin moment.", "By Löwdin's projections, Ru's d orbitals hold 6.21 electrons, and dxy + dx²−y² − (dxz + dyz)/2 − dz² is −0.36, with z along the axis of Vzz. These counts move charge from anions to cations, so they compare only between sites with like neighbours, and to about 0.03 electron. A positive imbalance makes Vzz more positive, but uneven p orbitals, which aren't counted, often outweigh it.", "The remaining notes are on the crystal's structure and ground state.", "The crystal's relaxation began in space group C222 with 12 atoms in the primitive cell, and didn't keep that symmetry.", "The magnetic order is undecided, since an order that lay near or below parallel spins in rougher runs has no final run on this structure.", "The electrons with a U may settle in several states, and this is the lowest that a search found in this cell.", "The ground state's Fermi level lies about 0.2 eV above a gap of about 0.3 eV, with 2 electrons between them for every 24 atoms.", "The crystal comes out as a metal with its U, which suits insulators: a U favours moments, and an order of charges or orbitals that would open a gap can be missed.", "The ground state leaves out spin–orbit coupling, which is strong on Ru, and can change or remove the moments, and with them the order and any gap."]}, "run_times": {"this_property": ["r²SCAN single point, 3 runs (48 atoms, spin-polarised): from 2.5 min (16 k-points) to 16 min (144 k-points) on 16 vCPUs (AMD EPYC), summing to 31 min.", "r²SCAN single point with electric field gradients, 2 runs (48 atoms, spin-polarised): 8.6 min (96 k-points) and 18 min (180 k-points) on 16 vCPUs (AMD EPYC).", "Together these used 15 vCPU-hours."]}}